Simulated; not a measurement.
{"formula": "TaNb5", "space_group": "Cmmm", "property": "surface energy and work function", "of": {"face": "(1 1 0)", "termination": "half a plane of Nb, with Nb at 0.71 Å, Nb at 1.41 Å and Ta at 2.12 Å beneath it as cut"}, "method": {"name": "r²SCAN on a slab", "program": "dft", "known_error": "In our r²SCAN tests, work functions were 0.2 eV too low on average and up to 0.7 (37 faces of 16 crystals), and five elements' mean surface energies within 21% of measurement; compounds' are untested."}, "notes": ["The surface stress is rough: in our test on one face of a metal, it went from 0.8 to 1.9 N/m with the mesh and the thickness.", "The cut leaves half of one plane on each side, and a face that ends in a whole plane can have very different values.", "The cut breaks 47.1 Nb–Nb (2.85 to 3.34 Å) and 15.7 Ta–Nb (2.88 to 3.30 Å) bonds per nm², for the two new faces together.", "The slab is bare and stoichiometric. A learned potential (PET-OMat) chose its cut and starting positions, from which r²SCAN relaxed it. A reconstruction may have been missed, and no other thickness was tried.", "The values leave out spin–orbit coupling."], "structure": {"cell": {"a": 4.693, "b": 9.914, "c": 4.649}, "sites": [["Ta", "2a", 0, 0, 0], ["Nb", "2c", 0.5, 0, 0.5], ["Nb", "4i", 0, 0.3318, 0], ["Nb", "4j", 0, 0.1667, 0.5]], "relaxed_in": "r²SCAN", "starting_structure": "a calculated one from the Alexandria database", "slab": {"atoms": 48, "thickness_A": 17.0, "surface_cell": {"a": 7.19, "b": 7.19, "gamma": 80.6}}}, "values": {"surface_energy_J_per_m2": 2.53, "work_function_eV": 3.91, "tensile_surface_stress_averaged_over_directions_N_per_m": 1.4, "outer_atoms_move_out_from_slab_middle_A": {"Nb": -0.42}}, "ground_state": {"method": "r²SCAN", "program": "dft", "energy_above_hull_meV_per_atom": 3, "magnetic_order": "none"}, "notes_on_the_results": {"notes": ["Another cut of this face gives 2.5 J/m², as the mean of its two sides."]}, "run_times": {"this_property": ["The learned potential PET-OMat, first guess at the structure, which DFT may not use (6 atoms): 9 s on 4 vCPUs (AMD EPYC).", "The learned potential PET-OMat, screening and relaxations of candidate slabs, 4 runs (at most 112 atoms): from 25 s (1 face) to 1.8 min (14 faces) on 16 vCPUs (Intel Xeon), summing to 3.2 min.", "r²SCAN relaxation in a fixed cell, 4 runs (cell with vacuum): from 14 s (18 atoms, 64 k-points, 4 steps) to 1.9 min (48 atoms, 36 k-points, 7 steps) on 16 vCPUs (AMD EPYC), summing to 3.3 min.", "r²SCAN single point, 8 runs: from 10 s (6 atoms, 1,920 k-points) to 67 s (48 atoms, 64 k-points, cell with vacuum) on 16 vCPUs (AMD EPYC), summing to 3.7 min.", "Together these used 2.7 vCPU-hours.", "These runs were for 4 cuts of its faces together."]}}